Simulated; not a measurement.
{"material": "HfO2 with Al on 6.25% of the cation sites and Ta on 6.25% of the cation sites, as a (001) film at 0% biaxial strain", "series": ["Fluorite oxides with 2 Al on cation sites and 2 Ta on cation sites, in a cell of 32 formula units, as a (001) film at 0% strain: the host changes", "HfO2 with 2 X on cation sites and 2 Ta on cation sites, in a cell of 32 formula units, as a (001) film at 0% strain: the element X changes", "HfO2 with 2 Al on cation sites and 2 Ta on cation sites, in a cell of 32 formula units, as a (001) film: the strain changes"], "method": "Plane-wave PAW DFT in our DFT code, with static nuclei, in a neutral periodic cell of 32 formula units, Hf28Al2Ta2O64. Structures were searched with the learned potential PET-MAD, which also proposed the steps, and relaxed on r²SCAN+rVV10's forces at the k-point (¼, ¼, ¼). Values in r²SCAN, PBEsol and LDA are each relaxed again in that functional, on its own lattice, and HSE06's are single points on the r²SCAN+rVV10 structures. Energies, gaps and charges are taken on four k-points that include Γ, after a search for lower electronic states, which also tries spin in the main method, and in the others if the gap is narrow. A gap is between the last filled and the first empty level there, a defect's included. The smooth cutoff is centred at 570 eV, or 510 eV in HSE06. The film is a bulk cell with no surfaces, whose plane is held at this strain from the same composition's stress-free polar phase (positive is tensile). It can stretch and shear out of that plane. The polar phase's long axis is a, its polar and spacer layers alternate along b, and its polar axis is c. Space groups are those of the pure oxides. Each phase was tested for a plateau by relaxing its atoms further, towards 0.001 eV/Å, and then its cell if they moved, and any fall of over 0.5 meV per formula unit was kept. The cations are in one fixed quasi-random arrangement. Coordinations are Hoppe's effective ones, with their weighted bond lengths. The search for the tetragonal phase leans against forms in which Hf and Zr lose their eighth bond, and of two searches for a sevenfold phase, one that keeps it whole is preferred to one that half collapses. Each rival phase is clamped to the same plane, in the lowest of the orientations that fit it best. The polar phase has the film's named orientation, and is listed again in its own lowest one, which is the fair match for its rivals. Lattices are in the first one's axes. The orientations that are tried follow the pure phase's shape and symmetry, so with dopants or vacancies an untried one can lie lower. The other methods keep the main one's orientations, which needn't be their lowest, as the functionals differ in how far they favour a denser one. A phase that wasn't found may last in an orientation that fits less well. Two cells' levels are lined up by the mean electrostatic potential at their O atoms. There is no vibrational, surface or interface energy.", "known_errors": ["The checks against measurements give mean differences, for r²SCAN+rVV10 unless another method is named. Our marks were set beforehand. A value's is in brackets, and changes between compositions or stresses have to be within 50% of their size, with 80% going the right way.", "The polar phase's lattice constants, against measured ones of HfO2 with Ce, Y or Zr and of ZrO2: 0.6% off on 16 values (mark 1%). This met our marks.", "The HSE06 gap, against a film of Hf0.5Zr0.5O2: 6% too high on 1 value (mark 10%). This met our marks.", "The tetragonal phase's energy over the monoclinic's at 0 K, against the heats of that change in hot HfO2 and ZrO2: 28% too high on 2 values (mark 30%); the change is 98% off. This missed our marks.", "Whether the dopants with which one lab found a high remanent polarisation (Y, La, Sr, Ba, Nd, Sm and Er) favour polar over monoclinic HfO2, at 6.25%, more than those with a low one (Al, Ga, In, Mg, Co and Ni): 42 of 42 pairs go the right way. This met our marks. The order within either group wasn't tested.", "Which way HfO2's phases move with more Y, Sr, Ba, Mg or Ce, against experiment: 5 of 6 go the right way. This met our marks. The wrong one is Mg's.", "Other dopants weren't checked, nor the effects of vacancies or strain.", "VASP's r²SCAN+rVV10 differs by 6% on 23 energies (of 36 meV per formula unit on average).", "In undoped crystals, on 33 energies (of 47 meV per formula unit on average), the differences from the RPA are 6% for r²SCAN+rVV10, 33% for r²SCAN, 13% for PBEsol, 35% for LDA and 50% for HSE06.", "A doped cell's stress-free phases are searched twice, the second time harder. So a lower form may remain.", "Another quasi-random arrangement of the dopants changed 84 energies between phases by 24% on average, and 28 meV per formula unit at most."], "doubts": ["Some of these results are doubtful; see the notes after them."], "energy_over_the_polar_phase_meV_per_formula_unit": {"monoclinic (P2₁/c)": {"r²SCAN+rVV10": -29.5, "r²SCAN": -39.6, "PBEsol": -45.6, "LDA": -38.9, "HSE06": -47.8, "methods_agree_on_the_sign": "yes"}, "antipolar orthorhombic (Pbca)": {"r²SCAN+rVV10": 6.9, "r²SCAN": 15.3, "PBEsol": 6.9, "LDA": 2.2, "HSE06": 13.8, "methods_agree_on_the_sign": "yes"}, "tetragonal (P4₂/nmc)": {"r²SCAN+rVV10": 33.0, "r²SCAN": 25.0, "PBEsol": 29.6, "LDA": 35.9, "HSE06": 22.4, "methods_agree_on_the_sign": "yes"}, "non-polar orthorhombic (Pbcn)": {"r²SCAN+rVV10": 54.0, "r²SCAN": 18.4, "PBEsol": 52.5, "LDA": 103.1, "HSE06": -14.3, "methods_agree_on_the_sign": "no"}, "best-oriented polar": {"r²SCAN+rVV10": 0.0, "r²SCAN": 0.0, "PBEsol": 0.0, "LDA": 0.0, "HSE06": -0.1, "methods_agree_on_the_sign": "too close to tell"}}, "lowest_of_these": {"r²SCAN+rVV10": "monoclinic", "r²SCAN": "monoclinic", "PBEsol": "monoclinic", "LDA": "monoclinic", "HSE06": "monoclinic"}, "changes": {"from": "HfO2 with Al on 6.25% of the cation sites and Ta on 6.25% of the cation sites, stress-free", "the monoclinic (P2₁/c) phase's energy over that of the polar phase in the film's named orientation, in meV per formula unit": {"r²SCAN+rVV10": 17.0, "r²SCAN": 22.9, "PBEsol": 15.9, "LDA": 12.9, "HSE06": 23.1, "methods_agree_on_the_sign": "yes"}, "the antipolar orthorhombic (Pbca) phase's energy over that of the polar phase in the film's named orientation, in meV per formula unit": {"r²SCAN+rVV10": 7.3, "r²SCAN": 9.2, "PBEsol": 6.4, "LDA": 5.5, "HSE06": 4.4, "methods_agree_on_the_sign": "yes"}, "the tetragonal (P4₂/nmc) phase's energy over that of the polar phase in the film's named orientation, in meV per formula unit": {"r²SCAN+rVV10": 6.0, "r²SCAN": 6.2, "PBEsol": 5.8, "LDA": 6.3, "HSE06": 8.0, "methods_agree_on_the_sign": "yes", "note": "In the other case the tetragonal cell has lost many of its eighth bonds."}, "the non-polar orthorhombic (Pbcn) phase's energy over that of the polar phase in the film's named orientation, in meV per formula unit": {"r²SCAN+rVV10": 30.3, "r²SCAN": 34.1, "PBEsol": 27.2, "LDA": 24.4, "HSE06": 21.7, "methods_agree_on_the_sign": "yes"}, "the polar phase's gap, in eV": {"r²SCAN+rVV10": -0.01, "r²SCAN": -0.01, "PBEsol": -0.01, "LDA": 0.0, "HSE06": -0.01, "methods_agree_on_the_sign": "too close to tell"}, "the polar phase's last filled and first empty levels, in eV": {"HSE06": [-0.01, -0.01]}}, "phases": {"polar orthorhombic (Pca2₁)": {"search": "PET-MAD relaxed 17 starts, of which 17 kept this phase, and r²SCAN+rVV10 refined 2.", "r²SCAN+rVV10": {"a_b_c_A": [5.233, 4.979, 5.022], "angles_deg": [90.7, 89.2, 90.0], "volume_per_cation_site_A3": 32.71, "by_element": {"Al": {"coordination": 5.7, "bond_A": 1.961, "bader_charge_e": 2.6}, "Hf": {"coordination": 6.6, "bond_A": 2.124, "bader_charge_e": 2.73}, "Ta": {"coordination": 6.6, "bond_A": 2.037, "bader_charge_e": 3.04}, "O": {"coordination": 3.3, "bond_A": 2.105, "bader_charge_e": -1.37}}, "mean_anion_shifts_from_fluorite_A": {"tetragonal_along_a": 0.372, "polar_along_c": 0.257, "antipolar_along_c": 0.284}, "mean_stress_in_the_plane_GPa": 0.0, "rms_shift_from_the_pure_phase_A": 0.11}, "r²SCAN": {"a_b_c_A": [5.256, 4.991, 5.037], "angles_deg": [90.6, 89.1, 90.0]}, "PBEsol": {"a_b_c_A": [5.23, 4.981, 5.02], "angles_deg": [90.7, 89.2, 90.0]}, "LDA": {"a_b_c_A": [5.178, 4.941, 4.976], "angles_deg": [90.7, 89.2, 90.0]}, "gap_eV": {"r²SCAN+rVV10": 4.27, "r²SCAN": 4.27, "PBEsol": 3.77, "LDA": 3.76, "HSE06": 5.43}}, "monoclinic (P2₁/c)": {"search": "PET-MAD relaxed 22 starts, of which 22 kept this phase, and r²SCAN+rVV10 refined 4.", "r²SCAN+rVV10": {"a_b_c_A": [5.233, 4.979, 5.219], "angles_deg": [98.4, 89.7, 90.0], "volume_per_cation_site_A3": 33.64, "by_element": {"Al": {"coordination": 5.3, "bond_A": 1.948, "bader_charge_e": 2.6}, "Hf": {"coordination": 6.7, "bond_A": 2.123, "bader_charge_e": 2.72}, "Ta": {"coordination": 6.6, "bond_A": 2.04, "bader_charge_e": 3.04}, "O": {"coordination": 3.4, "bond_A": 2.107, "bader_charge_e": -1.37}}, "mean_stress_in_the_plane_GPa": 1.1}, "r²SCAN": {"a_b_c_A": [5.256, 4.991, 5.247], "angles_deg": [98.5, 89.7, 90.0]}, "PBEsol": {"a_b_c_A": [5.23, 4.981, 5.232], "angles_deg": [98.7, 89.7, 90.0]}, "LDA": {"a_b_c_A": [5.178, 4.941, 5.181], "angles_deg": [98.6, 89.7, 90.0]}, "gap_eV": {"r²SCAN+rVV10": 4.2, "r²SCAN": 4.2, "PBEsol": 3.66, "LDA": 3.64, "HSE06": 5.32}, "last_filled_and_first_empty_levels'_shifts_from_the_polar_phase_eV": {"HSE06": [-0.03, -0.14]}}, "antipolar orthorhombic (Pbca)": {"search": "PET-MAD relaxed 18 starts, of which 18 kept this phase, and r²SCAN+rVV10 refined 2.", "r²SCAN+rVV10": {"a_b_c_A": [5.233, 4.979, 5.003], "angles_deg": [90.1, 89.7, 90.0], "volume_per_cation_site_A3": 32.59, "by_element": {"Al": {"coordination": 5.4, "bond_A": 1.983, "bader_charge_e": 2.6}, "Hf": {"coordination": 6.8, "bond_A": 2.136, "bader_charge_e": 2.73}, "Ta": {"coordination": 6.7, "bond_A": 2.049, "bader_charge_e": 3.04}, "O": {"coordination": 3.4, "bond_A": 2.118, "bader_charge_e": -1.37}}, "mean_stress_in_the_plane_GPa": 3.2}, "r²SCAN": {"a_b_c_A": [5.256, 4.991, 5.016], "angles_deg": [90.1, 89.7, 90.0]}, "PBEsol": {"a_b_c_A": [5.23, 4.981, 5.001], "angles_deg": [90.1, 89.7, 90.0]}, "LDA": {"a_b_c_A": [5.178, 4.941, 4.958], "angles_deg": [90.1, 89.8, 90.0]}, "gap_eV": {"r²SCAN+rVV10": 4.16, "r²SCAN": 4.16, "PBEsol": 3.68, "LDA": 3.67, "HSE06": 5.31}, "last_filled_and_first_empty_levels'_shifts_from_the_polar_phase_eV": {"HSE06": [-0.04, -0.16]}}, "tetragonal (P4₂/nmc)": {"search": "PET-MAD relaxed 25 starts, of which 25 kept this phase, and r²SCAN+rVV10 refined 3.", "r²SCAN+rVV10": {"a_b_c_A": [5.233, 4.979, 5.076], "angles_deg": [89.7, 90.4, 90.0], "volume_per_cation_site_A3": 33.06, "by_element": {"Al": {"coordination": 4.0, "bond_A": 1.796, "bader_charge_e": 2.59}, "Hf": {"coordination": 6.3, "bond_A": 2.111, "bader_charge_e": 2.73}, "Ta": {"coordination": 6.3, "bond_A": 2.026, "bader_charge_e": 3.04}, "O": {"coordination": 3.0, "bond_A": 2.082, "bader_charge_e": -1.37}}, "mean_stress_in_the_plane_GPa": -1.6, "rms_shift_from_the_pure_phase_A": 0.33, "share_of_Hf_and_Zr_with_eight_bonds_of_those_that_vacancies_allow": 0.32}, "r²SCAN": {"a_b_c_A": [5.256, 4.991, 5.097], "angles_deg": [89.6, 90.4, 90.0]}, "PBEsol": {"a_b_c_A": [5.23, 4.981, 5.087], "angles_deg": [89.6, 90.4, 90.0]}, "LDA": {"a_b_c_A": [5.178, 4.941, 5.03], "angles_deg": [89.8, 90.3, 90.0]}, "gap_eV": {"r²SCAN+rVV10": 4.31, "r²SCAN": 4.36, "PBEsol": 3.81, "LDA": 3.76, "HSE06": 5.46}, "last_filled_and_first_empty_levels'_shifts_from_the_polar_phase_eV": {"HSE06": [-0.16, -0.13]}}, "non-polar orthorhombic (Pbcn)": {"search": "PET-MAD relaxed 17 starts, of which 17 kept this phase, and r²SCAN+rVV10 refined 1.", "r²SCAN+rVV10": {"a_b_c_A": [5.233, 4.979, 5.567], "angles_deg": [90.1, 90.1, 90.0], "volume_per_cation_site_A3": 36.27, "by_element": {"Al": {"coordination": 5.9, "bond_A": 1.971, "bader_charge_e": 2.6}, "Hf": {"coordination": 5.8, "bond_A": 2.092, "bader_charge_e": 2.74}, "Ta": {"coordination": 5.8, "bond_A": 1.993, "bader_charge_e": 3.05}, "O": {"coordination": 2.9, "bond_A": 2.075, "bader_charge_e": -1.38}}, "mean_stress_in_the_plane_GPa": 6.6}, "r²SCAN": {"a_b_c_A": [5.256, 4.991, 5.589], "angles_deg": [90.2, 90.1, 90.0]}, "PBEsol": {"a_b_c_A": [5.23, 4.981, 5.572], "angles_deg": [90.1, 90.1, 90.0]}, "LDA": {"a_b_c_A": [5.178, 4.941, 5.507], "angles_deg": [90.1, 90.2, 90.0]}, "gap_eV": {"r²SCAN+rVV10": 4.48, "r²SCAN": 4.44, "PBEsol": 3.96, "LDA": 4.0, "HSE06": 5.62}, "last_filled_and_first_empty_levels'_shifts_from_the_polar_phase_eV": {"HSE06": [-0.21, -0.02]}}, "best-oriented polar": {"search": "PET-MAD relaxed 18 starts, of which 18 kept this phase, and r²SCAN+rVV10 refined 2.", "r²SCAN+rVV10": {"a_b_c_A": [5.233, 4.979, 5.022], "angles_deg": [90.7, 89.2, 90.0], "volume_per_cation_site_A3": 32.71, "by_element": {"Al": {"coordination": 5.7, "bond_A": 1.96, "bader_charge_e": 2.6}, "Hf": {"coordination": 6.6, "bond_A": 2.124, "bader_charge_e": 2.73}, "Ta": {"coordination": 6.6, "bond_A": 2.037, "bader_charge_e": 3.04}, "O": {"coordination": 3.3, "bond_A": 2.105, "bader_charge_e": -1.37}}, "mean_stress_in_the_plane_GPa": 0.0}, "r²SCAN": {"a_b_c_A": [5.256, 4.991, 5.037], "angles_deg": [90.6, 89.1, 90.0]}, "PBEsol": {"a_b_c_A": [5.23, 4.981, 5.02], "angles_deg": [90.7, 89.2, 90.0]}, "LDA": {"a_b_c_A": [5.178, 4.941, 4.976], "angles_deg": [90.7, 89.2, 90.0]}, "gap_eV": {"r²SCAN+rVV10": 4.27, "r²SCAN": 4.27, "PBEsol": 3.77, "LDA": 3.76, "HSE06": 5.43}, "last_filled_and_first_empty_levels'_shifts_from_the_polar_phase_eV": {"HSE06": [0.0, 0.0]}}}, "r²SCAN+rVV10_structure_of_the_polar_phase": {"cell_A": [[10.467, 0.0, 0.0], [0.0, 9.958, 0.0], [0.144, -0.118, 10.042]], "fractional_positions": {"Al": "0.0310 0.9964 0.0167; 0.5347 0.4943 0.5144", "Hf": "0.0185 0.0113 0.4951; 0.9836 0.2355 0.2415; 0.9832 0.2358 0.7517; 0.0142 0.5106 0.9992; 0.0103 0.5065 0.5013; 0.9819 0.7441 0.2520; 0.9834 0.7491 0.7551; 0.2363 0.0104 0.2471; 0.2287 0.0085 0.7531; 0.2609 0.2408 0.9984; 0.2689 0.2486 0.4999; 0.2313 0.5074 0.7462; 0.2678 0.7442 0.9943; 0.2626 0.7417 0.4994; 0.5109 0.0069 0.0030; 0.5146 0.0097 0.4960; 0.4864 0.2498 0.2562; 0.4829 0.2415 0.7497; 0.5171 0.5095 0.9947; 0.4831 0.7366 0.2513; 0.7341 0.0108 0.2440; 0.7317 0.0107 0.7513; 0.7645 0.2416 0.9994; 0.7675 0.2416 0.4980; 0.7285 0.5091 0.2530; 0.7360 0.5087 0.7482; 0.7697 0.7507 0.0021; 0.7622 0.7432 0.5019", "Ta": "0.2294 0.5112 0.2472; 0.4840 0.7332 0.7384", "O": "0.1346 0.1399 0.1227; 0.1183 0.1484 0.3726; 0.1351 0.1453 0.6246; 0.1056 0.1353 0.8791; 0.0684 0.4119 0.1800; 0.1853 0.4148 0.4216; 0.0670 0.4074 0.6763; 0.1825 0.4104 0.9264; 0.1394 0.6425 0.1277; 0.1059 0.6397 0.3737; 0.1349 0.6426 0.6243; 0.1155 0.6463 0.8758; 0.0680 0.9093 0.1790; 0.1847 0.9086 0.4238; 0.0704 0.9076 0.6720; 0.1799 0.9106 0.9342; 0.3843 0.1163 0.1276; 0.3677 0.1110 0.3765; 0.3828 0.1009 0.6267; 0.3597 0.1052 0.8771; 0.3115 0.3492 0.1856; 0.4372 0.3555 0.4357; 0.3158 0.3383 0.6817; 0.4301 0.3417 0.9306; 0.3796 0.6001 0.1188; 0.3419 0.6191 0.3566; 0.3981 0.6030 0.6081; 0.3687 0.6065 0.8627; 0.3231 0.8458 0.1675; 0.4303 0.8420 0.4283; 0.3186 0.8295 0.6867; 0.4358 0.8374 0.9165; 0.6338 0.1451 0.1248; 0.6169 0.1462 0.3740; 0.6326 0.1399 0.6246; 0.6051 0.1425 0.8765; 0.5665 0.4105 0.1728; 0.6812 0.4093 0.4340; 0.5678 0.4089 0.6787; 0.6840 0.4122 0.9261; 0.6333 0.6469 0.1231; 0.5994 0.6311 0.3798; 0.6321 0.6409 0.6247; 0.6108 0.6511 0.8678; 0.5651 0.9101 0.1814; 0.6821 0.9094 0.4275; 0.5620 0.8961 0.6774; 0.6820 0.9142 0.9331; 0.8920 0.0979 0.1082; 0.8681 0.1039 0.3669; 0.8841 0.1026 0.6189; 0.8489 0.1224 0.8606; 0.8163 0.3369 0.1826; 0.9340 0.3383 0.4253; 0.8194 0.3421 0.6743; 0.9327 0.3449 0.9296; 0.8846 0.6056 0.1273; 0.8580 0.6068 0.3773; 0.8843 0.6086 0.6276; 0.8647 0.6122 0.8772; 0.8150 0.8379 0.1845; 0.9322 0.8405 0.4324; 0.8142 0.8397 0.6834; 0.9364 0.8569 0.9344"}}, "notes_on_the_results": {"doubts": ["The cell that is listed as tetragonal is so only on average. It has distorted with the cell's own period, and only 32% of the Hf and Zr that could have eight bonds keep them. An undistorted tetragonal phase would lie higher."]}, "run_times": ["one phase's search with PET-MAD, and its r²SCAN+rVV10 relaxations in our DFT code, 10 runs (96 atoms): 192 to 509 s each on 4 vCPUs (AMD EPYC).", "tighter r²SCAN+rVV10 relaxations of the phases in our DFT code, 7 runs (96 atoms): 67 to 432 s each on 8 vCPUs (AMD EPYC 9755, Intel Xeon).", "one phase's r²SCAN+rVV10 relaxations in our DFT code as a clamped film, with starts and steps from PET-MAD, 6 runs (96 atoms): 165 to 506 s each on 8 vCPUs (AMD EPYC 9755, Intel Xeon).", "r²SCAN+rVV10 single points in our DFT code, with a search for lower electronic states and Bader charges (96 atoms): 3,032 s on 8 vCPUs (AMD EPYC 9755).", "the phases, bands and saddle relaxed again in r²SCAN, in our DFT code, with steps from PET-MAD (96 atoms): 7,694 s on 8 vCPUs (AMD EPYC 9755).", "tighter r²SCAN relaxations of the phases in our DFT code (96 atoms): 494 s on 8 vCPUs (AMD EPYC 9755).", "r²SCAN single points in our DFT code, with a search for lower electronic states (96 atoms): 1,038 s on 8 vCPUs (AMD EPYC 9755).", "the phases, bands and saddle relaxed again in PBEsol, in our DFT code, with steps from PET-MAD (96 atoms): 4,625 s on 8 vCPUs (AMD EPYC 9755).", "tighter PBEsol relaxations of the phases in our DFT code (96 atoms): 337 s on 8 vCPUs (AMD EPYC 9755).", "PBEsol single points in our DFT code, with a search for lower electronic states (96 atoms): 256 s on 8 vCPUs (AMD EPYC 9755).", "the phases, bands and saddle relaxed again in LDA, in our DFT code, with steps from PET-MAD (96 atoms): 2,019 s on 8 vCPUs (AMD EPYC 9755).", "tighter LDA relaxations of the phases in our DFT code (96 atoms): 271 s on 8 vCPUs (AMD EPYC 9755).", "LDA single points in our DFT code, with a search for lower electronic states (96 atoms): 336 s on 8 vCPUs (AMD EPYC 9755).", "HSE06 single points in our DFT code, with a search for lower electronic states (96 atoms): 88 s on one H100."]}